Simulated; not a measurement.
{"formula": "C28H24CoN18", "space_group": "P-1", "property": "refractive index and optical absorption", "method": {"name": "r²SCAN+rVV10 by independent particles, moved to HSE06's gap, without excitons, local fields, phonons or spin–orbit coupling", "program": "dft", "known_error": "We have no test on magnets, and in our tests on 54 other crystals with direct gaps over 1.2 eV, it missed the refractive index measured below the gap by 3% on average."}, "notes": ["HSE06 can open a false gap in a magnetic chalcogenide, pnictide or intermetallic compound of V, Cr, Fe, Co or Ni that is really a metal, or make a real gap far too wide: in one of our tests three times the measured one.", "The onsets share the error of HSE06's gap. In our tests on 44 magnetic insulators of 3d metals, HSE06 missed the measured gap, mostly an edge of absorption, by 0.7 eV on average, and was usually too wide.", "Coordinates of k are in the reciprocal axes of the conventional cell.", "The remaining notes are on the crystal's structure and ground state.", "Without a U, the gap in r²SCAN+rVV10 of a compound with moments on an open d shell can be several times too narrow.", "r²SCAN+rVV10 can choose the wrong magnetic order, or give one to a crystal that really has none."], "caution": "Some of these results are doubtful; see the notes after them.", "structure": {"cell": {"a": 8.157, "b": 9.213, "c": 9.44, "alpha": 93.86, "beta": 94.48, "gamma": 98.01}, "sites": [["Co", "1a", 0, 0, 0], ["C", "2i", 0.0797, 0.9966, 0.334], ["C", "2i", 0.1631, 0.342, 0.0188], ["C", "2i", 0.1441, 0.3984, 0.4108], ["C", "2i", 0.1879, 0.3526, 0.544], ["C", "2i", 0.2047, 0.5392, 0.3774], ["C", "2i", 0.23, 0.8705, 0.2199], ["C", "2i", 0.2313, 0.7976, 0.8465], ["C", "2i", 0.2896, 0.4496, 0.6435], ["C", "2i", 0.31, 0.6362, 0.4753], ["C", "2i", 0.3364, 0.0215, 0.8545], ["C", "2i", 0.3405, 0.5602, 0.0513], ["C", "2i", 0.351, 0.5914, 0.6108], ["C", "2i", 0.3854, 0.7833, 0.4296], ["C", "2i", 0.4588, 0.692, 0.7243], ["N", "2i", 0.1122, 0.218, 0.0271], ["N", "2i", 0.113, 0.9554, 0.1997], ["N", "2i", 0.1688, 0.9418, 0.4346], ["N", "2i", 0.2018, 0.48, 0.0029], ["N", "2i", 0.2044, 0.9309, 0.8937], ["N", "2i", 0.2639, 0.8614, 0.359], ["N", "2i", 0.3727, 0.809, 0.7828], ["N", "2i", 0.4414, 0.9517, 0.7867], ["N", "2i", 0.4571, 0.6476, 0.0888], ["H", "2i", 0.0137, 0.9358, 0.6414], ["H", "2i", 0.0637, 0.3245, 0.3323], ["H", "2i", 0.1423, 0.2424, 0.5707], ["H", "2i", 0.1546, 0.6947, 0.8588], ["H", "2i", 0.1689, 0.5743, 0.2735], ["H", "2i", 0.2936, 0.8175, 0.1399], ["H", "2i", 0.3242, 0.4153, 0.748], ["H", "2i", 0.3563, 0.1393, 0.8774], ["H", "2i", 0.448, 0.8566, 0.5187], ["H", "2i", 0.4287, 0.2517, 0.3142], ["H", "2i", 0.4757, 0.7664, 0.3527], ["H", "2i", 0.4961, 0.6294, 0.8123]], "relaxed_in": "r²SCAN+rVV10", "starting_structure": "a measured one from the Crystallography Open Database"}, "values": {"refractive_index_at_long_wavelengths": 1.67, "electronic_permittivity": 2.8, "refractive_index_at_589_nm": 1.69, "refractive_index_at_589_nm_by_polarisation": {"at 27° from a": 1.61, "at 25° from c": 1.66, "at 27° from b": 1.81}, "birefringence_at_long_wavelengths": 0.188, "birefringence_at_589_nm": 0.201, "abbe_number": 49, "onset_of_direct_absorption_at_1_per_μm_eV": 5.53, "onset_above_band_gap_eV": 1.21, "onset_of_direct_absorption_at_10_per_μm_eV": 5.56, "direct_absorption_at_589_nm_per_μm": 0, "efficiency_of_an_ideal_solar_cell_0.5_μm_thick_by_direct_absorption_percent": 0.0}, "ground_state": {"method": "r²SCAN+rVV10", "program": "dft", "energy_above_hull_meV_per_atom": 241, "magnetic_order": "ferromagnetic", "kind_of_order_is_decided_in_this_method": false}, "notes_on_the_results": {"notes": ["Every transition is moved up by 2.67 eV, which makes the least direct gap 4.33 eV, as in HSE06. That is also its band gap, to within 0.02 eV.", "The transition across r²SCAN+rVV10's least direct gap, at the zone-boundary point k = (0.5, 0, 0), is forbidden or nearly so: its Kane energy 2|p|²/m is under 0.01 eV. No transition at that point up to 3.0 eV higher has a mean Kane energy of 1 eV.", "Direct absorption that is under 1 per μm, but can still matter in a thick piece, begins at the least direct gap of 4.33 eV.", "Some polarisation reaches 1 per μm at 5.52 eV, and at 6.33 eV all of them do, a spread of 0.81 eV. The first polarisation lies at 30° from b and the last at 32° from c, 70° apart. In between, the strongest absorption falls back to 0.15 per μm, at 5.79 eV.", "Up to 11 eV, the mean ε₂, smoothed by 0.1 eV, has peaks of 0.50 at 5.6 eV, 4.3 at 7.7 eV, 3.7 at 8.7 eV and 3.1 at 9.4 eV.", "The shift exceeds the gap that it corrects, so the strength of the absorption near the edge is uncertain. Where that absorption is strong, the index is uncertain too, even at long wavelengths. In a magnet one shift for all transitions is crude, and those within an ion's own shell, which colour many such crystals, are missing. Local fields would lower the index and the absorption most for light polarised perpendicular to its chains.", "The remaining notes are on the crystal's structure and ground state.", "The magnetic order is undecided, since the lowest states are too close to rank with confidence. The spins lie 8.2 Å or more apart and hardly couple, so they would be paramagnetic at all but the lowest temperatures."]}, "run_times": {"this_property": ["HSE06 single point with band energies (71 atoms, 12 k-points, bands at 6 k-points, spin-polarised): 90 s on 32 vCPUs (AMD EPYC).", "r²SCAN+rVV10 single point with independent-particle optics (71 atoms, 64 k-points, 298 bands, k·p interpolation between the k-points, spin-polarised): 4.2 min on 16 vCPUs (AMD EPYC).", "r²SCAN+rVV10 single point with independent-particle optics (71 atoms, 64 k-points, 1 k-point for the optics, 97 empty bands, spin-polarised): 4.2 min on 16 vCPUs (AMD EPYC).", "Together these used 3.0 vCPU-hours."]}}